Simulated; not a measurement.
{"series": "Ions by the loss of X from Si(NH2)X, in the gas", "what_changes": "the ligand X", "about": "These values are gathered from the members' own records, and the series may have further members that aren't given here. A pair of members is compared in the methods that have both. The methods disagree on it if two put it in opposite orders, each by more than any stated margin, and it's otherwise too close to tell if one is within that margin. Signs are counted likewise. A percentage is null where the mean size is within the margin. Agreement between methods doesn't show that they're right.", "quantities": [{"quantity": "the threshold at 0 K of dissociative attachment, with the electron on what is lost, in eV", "methods_and_checks": ["A threshold is the least energy that an electron has to bring for the parts at rest, with no barrier or resonance calculated, and a negative one means that the step gives out energy. Single points in PySCF, in a triple-zeta basis with diffuse functions (quadruple zeta for CCSD(T)), on ωB97X-D3(BJ) structures, with a shared spin–orbit shift and, unless the value is vertical, zero-point energy. A member may never have been made. Each ion has the lowest form that any start reached. Other isomers weren't searched for, and may lie lower. Thresholds of attachment aren't checked against measurements."], "members": [{"member": "e⁻ + SiH(NH2) → Si(NH2) + H⁻ (X = H)", "ωB97M-V": 2.48, "PBE0-D3(BJ)": 2.45, "r²SCAN-D4": 2.38, "B2GP-PLYP-D3(BJ)": 2.6, "CCSD(T)": 2.48}, {"member": "e⁻ + SiMe(NH2) → Si(NH2) + CH3⁻ (X = Me)", "ωB97M-V": 3.12, "PBE0-D3(BJ)": 3.09, "r²SCAN-D4": 2.98, "B2GP-PLYP-D3(BJ)": 3.07, "CCSD(T)": 3.04}, {"member": "e⁻ + SiF(NH2) → Si(NH2) + F⁻ (X = F)", "ωB97M-V": 3.06, "PBE0-D3(BJ)": 2.89, "r²SCAN-D4": 2.93, "B2GP-PLYP-D3(BJ)": 2.92, "CCSD(T)": 2.99}, {"member": "e⁻ + SiCl(NH2) → Si(NH2) + Cl⁻ (X = Cl)", "ωB97M-V": 1.02, "PBE0-D3(BJ)": 0.93, "r²SCAN-D4": 0.9, "B2GP-PLYP-D3(BJ)": 0.94, "CCSD(T)": 0.95}, {"member": "e⁻ + Si(NH2)2 → Si(NH2) + NH2⁻ (X = NH2, amido)", "ωB97M-V": 3.67, "PBE0-D3(BJ)": 3.59, "r²SCAN-D4": 3.52, "B2GP-PLYP-D3(BJ)": 3.58, "CCSD(T)": 3.53}, {"member": "e⁻ + Si(NH2)(NMe2) → Si(NH2) + NMe2⁻ (X = NMe2, dimethylamido)", "ωB97M-V": 3.31, "PBE0-D3(BJ)": 3.19, "r²SCAN-D4": 3.07, "B2GP-PLYP-D3(BJ)": 3.28, "CCSD(T)": 3.28}, {"member": "e⁻ + Si(NH2)(OMe) → Si(NH2) + OCH3⁻ (X = OMe, methoxo)", "ωB97M-V": 3.16, "PBE0-D3(BJ)": 2.98, "r²SCAN-D4": 2.94, "B2GP-PLYP-D3(BJ)": 3.1, "CCSD(T)": 3.1}], "agreement": {"margin": 0.05, "all methods": {"on_each_member's_sign": {"agree": 7, "disagree": 0}, "on_each_pair's_order": {"agree": 18, "disagree": 1, "too_close_to_tell": 2}}, "PBE0-D3(BJ) against ωB97M-V": {"on_each_member's_sign": {"agree": 7, "disagree": 0}, "on_each_pair's_order": {"agree": 20, "disagree": 0, "too_close_to_tell": 1}, "mean_difference": -0.1, "mean_absolute_difference_as_percent_of_the_mean_size": 3.5, "mean_absolute_difference_in_changes_between_members_as_percent_of_their_mean_size": 7.9}, "r²SCAN-D4 against ωB97M-V": {"on_each_member's_sign": {"agree": 7, "disagree": 0}, "on_each_pair's_order": {"agree": 18, "disagree": 0, "too_close_to_tell": 3}, "mean_difference": -0.157, "mean_absolute_difference_as_percent_of_the_mean_size": 5.5, "mean_absolute_difference_in_changes_between_members_as_percent_of_their_mean_size": 6.6}, "B2GP-PLYP-D3(BJ) against ωB97M-V": {"on_each_member's_sign": {"agree": 7, "disagree": 0}, "on_each_pair's_order": {"agree": 20, "disagree": 0, "too_close_to_tell": 1}, "mean_difference": -0.0471, "mean_absolute_difference_as_percent_of_the_mean_size": 2.9, "mean_absolute_difference_in_changes_between_members_as_percent_of_their_mean_size": 9.6}, "CCSD(T) against ωB97M-V": {"on_each_member's_sign": {"agree": 7, "disagree": 0}, "on_each_pair's_order": {"agree": 19, "disagree": 0, "too_close_to_tell": 2}, "mean_difference": -0.0643, "mean_absolute_difference_as_percent_of_the_mean_size": 2.3, "mean_absolute_difference_in_changes_between_members_as_percent_of_their_mean_size": 5.5}}}, {"quantity": "the threshold at 0 K of dissociative ionisation, in eV", "methods_and_checks": ["A threshold is the least energy that an electron has to bring for the parts at rest, with no barrier or resonance calculated, and a negative one means that the step gives out energy. Single points in PySCF, in a triple-zeta basis with diffuse functions (quadruple zeta for CCSD(T)), on ωB97X-D3(BJ) structures, with a shared spin–orbit shift and, unless the value is vertical, zero-point energy. A member may never have been made. Each ion has the lowest form that any start reached. Other isomers weren't searched for, and may lie lower. The check that follows covers only the members that are marked as within it. On 16 measured thresholds of dissociative ionisation (of halomethanes, three hydrides and three carbonyls), ωB97M-V is off by a mean of 0.25 eV (2.1%), which passes the limit of 3% that was set beforehand, as do its trends."], "members": [{"member": "e⁻ + SiH(NH2) → Si(NH2)⁺ + H + 2 e⁻ (X = H)", "ωB97M-V": 9.87, "PBE0-D3(BJ)": 10.0, "r²SCAN-D4": 10.08, "B2GP-PLYP-D3(BJ)": 9.9, "CCSD(T)": 10.03}, {"member": "e⁻ + SiMe(NH2) → Si(NH2)⁺ + CH3 + 2 e⁻ (X = Me)", "ωB97M-V": 9.81, "PBE0-D3(BJ)": 9.98, "r²SCAN-D4": 9.88, "B2GP-PLYP-D3(BJ)": 9.81, "CCSD(T)": 9.92}, {"member": "e⁻ + SiF(NH2) → Si(NH2)⁺ + F + 2 e⁻ (X = F)", "ωB97M-V": 13.02, "PBE0-D3(BJ)": 13.07, "r²SCAN-D4": 13.24, "B2GP-PLYP-D3(BJ)": 13.06, "CCSD(T)": 13.16}, {"member": "e⁻ + SiCl(NH2) → Si(NH2)⁺ + Cl + 2 e⁻ (X = Cl)", "ωB97M-V": 11.24, "PBE0-D3(BJ)": 11.42, "r²SCAN-D4": 11.5, "B2GP-PLYP-D3(BJ)": 11.24, "CCSD(T)": 11.3}, {"member": "e⁻ + Si(NH2)2 → Si(NH2)⁺ + NH2 + 2 e⁻ (X = NH2, amido)", "ωB97M-V": 10.97, "PBE0-D3(BJ)": 11.1, "r²SCAN-D4": 11.08, "B2GP-PLYP-D3(BJ)": 11.01, "CCSD(T)": 11.08}, {"member": "e⁻ + Si(NH2)(NMe2) → Si(NH2)⁺ + NMe2 + 2 e⁻ (X = NMe2, dimethylamido)", "ωB97M-V": 10.41, "PBE0-D3(BJ)": 10.55, "r²SCAN-D4": 10.5, "B2GP-PLYP-D3(BJ)": 10.53, "CCSD(T)": 10.61}, {"member": "e⁻ + Si(NH2)(OMe) → Si(NH2)⁺ + OCH3 + 2 e⁻ (X = OMe, methoxo)", "ωB97M-V": 11.25, "PBE0-D3(BJ)": 11.32, "r²SCAN-D4": 11.36, "B2GP-PLYP-D3(BJ)": 11.39, "CCSD(T)": 11.47}], "agreement": {"margin": 0.05, "all methods": {"on_each_member's_sign": {"agree": 7, "disagree": 0}, "on_each_pair's_order": {"agree": 19, "disagree": 1, "too_close_to_tell": 1}}, "PBE0-D3(BJ) against ωB97M-V": {"on_each_member's_sign": {"agree": 7, "disagree": 0}, "on_each_pair's_order": {"agree": 19, "disagree": 0, "too_close_to_tell": 2}, "mean_difference": 0.124, "mean_absolute_difference_as_percent_of_the_mean_size": 1.1, "mean_absolute_difference_in_changes_between_members_as_percent_of_their_mean_size": 4.5}, "r²SCAN-D4 against ωB97M-V": {"on_each_member's_sign": {"agree": 7, "disagree": 0}, "on_each_pair's_order": {"agree": 20, "disagree": 0, "too_close_to_tell": 1}, "mean_difference": 0.153, "mean_absolute_difference_as_percent_of_the_mean_size": 1.4, "mean_absolute_difference_in_changes_between_members_as_percent_of_their_mean_size": 7.0}, "B2GP-PLYP-D3(BJ) against ωB97M-V": {"on_each_member's_sign": {"agree": 7, "disagree": 0}, "on_each_pair's_order": {"agree": 20, "disagree": 0, "too_close_to_tell": 1}, "mean_difference": 0.0529, "mean_absolute_difference_as_percent_of_the_mean_size": 0.5, "mean_absolute_difference_in_changes_between_members_as_percent_of_their_mean_size": 5.1}, "CCSD(T) against ωB97M-V": {"on_each_member's_sign": {"agree": 7, "disagree": 0}, "on_each_pair's_order": {"agree": 20, "disagree": 0, "too_close_to_tell": 1}, "mean_difference": 0.143, "mean_absolute_difference_as_percent_of_the_mean_size": 1.3, "mean_absolute_difference_in_changes_between_members_as_percent_of_their_mean_size": 5.4}}}, {"quantity": "the threshold at 0 K of dissociative attachment, with the electron on what remains, in eV", "methods_and_checks": ["A threshold is the least energy that an electron has to bring for the parts at rest, with no barrier or resonance calculated, and a negative one means that the step gives out energy. Single points in PySCF, in a triple-zeta basis with diffuse functions (quadruple zeta for CCSD(T)), on ωB97X-D3(BJ) structures, with a shared spin–orbit shift and, unless the value is vertical, zero-point energy. A member may never have been made. Each ion has the lowest form that any start reached. Other isomers weren't searched for, and may lie lower. Thresholds of attachment aren't checked against measurements."], "members": [{"member": "e⁻ + SiH(NH2) → Si(NH2)⁻ + H (X = H)", "note": "The singlet of Si(NH2)⁻ lies too close to its triplet to be sure of its spin.", "ωB97M-V": 3.32, "PBE0-D3(BJ)": 2.93, "r²SCAN-D4": 2.89, "B2GP-PLYP-D3(BJ)": 3.16, "CCSD(T)": 3.17}, {"member": "e⁻ + SiMe(NH2) → Si(NH2)⁻ + CH3 (X = Me)", "note": "The singlet of Si(NH2)⁻ lies too close to its triplet to be sure of its spin.", "ωB97M-V": 3.25, "PBE0-D3(BJ)": 2.91, "r²SCAN-D4": 2.69, "B2GP-PLYP-D3(BJ)": 3.07, "CCSD(T)": 3.06}, {"member": "e⁻ + SiF(NH2) → Si(NH2)⁻ + F (X = F)", "note": "The singlet of Si(NH2)⁻ lies too close to its triplet to be sure of its spin.", "ωB97M-V": 6.47, "PBE0-D3(BJ)": 6.01, "r²SCAN-D4": 6.05, "B2GP-PLYP-D3(BJ)": 6.32, "CCSD(T)": 6.3}, {"member": "e⁻ + SiCl(NH2) → Si(NH2)⁻ + Cl (X = Cl)", "note": "The singlet of Si(NH2)⁻ lies too close to its triplet to be sure of its spin.", "ωB97M-V": 4.68, "PBE0-D3(BJ)": 4.35, "r²SCAN-D4": 4.3, "B2GP-PLYP-D3(BJ)": 4.5, "CCSD(T)": 4.44}, {"member": "e⁻ + Si(NH2)2 → Si(NH2)⁻ + NH2 (X = NH2, amido)", "note": "The singlet of Si(NH2)⁻ lies too close to its triplet to be sure of its spin.", "ωB97M-V": 4.41, "PBE0-D3(BJ)": 4.03, "r²SCAN-D4": 3.89, "B2GP-PLYP-D3(BJ)": 4.27, "CCSD(T)": 4.22}, {"member": "e⁻ + Si(NH2)(NMe2) → Si(NH2)⁻ + NMe2 (X = NMe2, dimethylamido)", "note": "The singlet of Si(NH2)⁻ lies too close to its triplet to be sure of its spin.", "ωB97M-V": 3.85, "PBE0-D3(BJ)": 3.48, "r²SCAN-D4": 3.31, "B2GP-PLYP-D3(BJ)": 3.79, "CCSD(T)": 3.76}, {"member": "e⁻ + Si(NH2)(OMe) → Si(NH2)⁻ + OCH3 (X = OMe, methoxo)", "note": "The singlet of Si(NH2)⁻ lies too close to its triplet to be sure of its spin.", "ωB97M-V": 4.7, "PBE0-D3(BJ)": 4.25, "r²SCAN-D4": 4.16, "B2GP-PLYP-D3(BJ)": 4.65, "CCSD(T)": 4.62}], "agreement": {"margin": 0.05, "all methods": {"on_each_member's_sign": {"agree": 7, "disagree": 0}, "on_each_pair's_order": {"agree": 19, "disagree": 1, "too_close_to_tell": 1}}, "PBE0-D3(BJ) against ωB97M-V": {"on_each_member's_sign": {"agree": 7, "disagree": 0}, "on_each_pair's_order": {"agree": 19, "disagree": 0, "too_close_to_tell": 2}, "mean_difference": -0.389, "mean_absolute_difference_as_percent_of_the_mean_size": 8.9, "mean_absolute_difference_in_changes_between_members_as_percent_of_their_mean_size": 4.8}, "r²SCAN-D4 against ωB97M-V": {"on_each_member's_sign": {"agree": 7, "disagree": 0}, "on_each_pair's_order": {"agree": 20, "disagree": 0, "too_close_to_tell": 1}, "mean_difference": -0.484, "mean_absolute_difference_as_percent_of_the_mean_size": 11.0, "mean_absolute_difference_in_changes_between_members_as_percent_of_their_mean_size": 6.7}, "B2GP-PLYP-D3(BJ) against ωB97M-V": {"on_each_member's_sign": {"agree": 7, "disagree": 0}, "on_each_pair's_order": {"agree": 20, "disagree": 0, "too_close_to_tell": 1}, "mean_difference": -0.131, "mean_absolute_difference_as_percent_of_the_mean_size": 3.0, "mean_absolute_difference_in_changes_between_members_as_percent_of_their_mean_size": 4.9}, "CCSD(T) against ωB97M-V": {"on_each_member's_sign": {"agree": 7, "disagree": 0}, "on_each_pair's_order": {"agree": 20, "disagree": 0, "too_close_to_tell": 1}, "mean_difference": -0.159, "mean_absolute_difference_as_percent_of_the_mean_size": 3.6, "mean_absolute_difference_in_changes_between_members_as_percent_of_their_mean_size": 5.4}}}]}